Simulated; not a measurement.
{"formula": "K3CdNi2F9", "space_group": "P-3m1", "property": "lattice thermal conductivity", "of": {"temperature_K": 300}, "method": {"name": "harmonic phonons by finite displacements in r²SCAN+U", "program": "Our DFT code for the forces and phonopy 4.13 for the interpolation, with our own scripts for the force constants and sums", "known_error": "In our tests of r²SCAN, 11 of 136 crystals with a measured structure had an imaginary mode, and in 7 crystals whose lowest mode was at 20i to 73i cm⁻¹, VASP's lay within 9 cm⁻¹ of it."}, "notes": ["The remaining notes are on the crystal's structure and ground state.", "In our tests on five chlorides and bromides, the gap in r²SCAN with a U was up to 1.5 eV too narrow. We have tested no fluoride, whose gap may be several eV too narrow.", "r²SCAN+U can choose the wrong magnetic order, or give one to a crystal that really has none."], "caution": "Some of these results are doubtful; see the notes after them.", "structure": {"cell": {"a": 5.828, "c": 7.197}, "sites": [["K", "1a", 0, 0, 0], ["K", "2d", "1/3", "2/3", 0.3237], ["Cd", "1b", 0, 0, 0.5], ["Ni", "2d", "1/3", "2/3", 0.8436], ["F", "3e", 0.5, 0, 0], ["F", "6i", 0.1742, 0.8258, 0.6811]], "relaxed_in": "r²SCAN+U (U = 2.4 eV on Ni)", "starting_structure": "a calculated one from the Alexandria database"}, "values": {"conductivity_W_per_m_K": null}, "ground_state": {"method": "r²SCAN+U", "program": "our DFT code", "energy_above_hull_meV_per_atom": 11, "magnetic_order": "antiferromagnetic"}, "notes_on_the_results": {"notes": ["No conductivity was calculated, since the Boltzmann equation needs every phonon to be real.", "There are imaginary modes at 2 of the 4 wavevectors that were calculated. The lowest calculated mode is 39i cm⁻¹ at A. It has 99% of its kinetic energy on F. F moves furthest. So the crystal would distort at 0 K, unless zero-point motion prevents it. Heat can make such a structure stable, which harmonic phonons can't show."]}, "run_times": {"this_property": ["Our DFT code, r²SCAN+U single point (15 atoms, 4×4×4 k-mesh, spin-polarised): 29 s on 4 vCPUs (Intel Xeon).", "Our DFT code, r²SCAN+U single point, 52 runs (spin-polarised): from 8 s (15 atoms, 4×4×4 k-mesh) to 3.5 min (30 atoms, 32 k-points) on 16 vCPUs, summing to 33 min.", "Our DFT code, PBEsol+U single point, 2 runs (15 atoms, spin-polarised): 11 s (4×4×4 k-mesh) and 20 s (240 k-points) on 4 vCPUs (Intel Xeon).", "Our DFT code, PBEsol+U relaxation (15 atoms, 4×4×4 k-mesh, spin-polarised, 4 steps): 18 s on 4 vCPUs (Intel Xeon).", "Our DFT code, PBEsol+U single point with band energies (15 atoms, 240 k-points, bands at 39 k-points, spin-polarised): 26 s on 16 vCPUs (Intel Xeon).", "Our DFT code, PBEsol+U single point with band energies (15 atoms, 240 k-points, bands at 13 k-points, spin-polarised): 23 s on 4 vCPUs (Intel Xeon).", "Our DFT code, PBEsol+U DFPT permittivity and Born charges with their ground state (15 atoms, 4×4×4 k-mesh, further k-points of its own for the field's response, spin-polarised): 40 s on 16 vCPUs (Intel Xeon).", "phonopy, phonon spectrum and thermal properties from given force constants (15 atoms): 3 s on 4 vCPUs (AMD EPYC).", "phonopy, phonon density of states from given force constants (15 atoms): 3 s on 4 vCPUs (AMD EPYC).", "Together these used 9.3 vCPU-hours."]}}